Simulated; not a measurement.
{"formula": "RbNaPtP2", "space_group": "Cmcm", "property": "electric field gradients and quadrupole couplings", "method": {"name": "r²SCAN", "program": "dft", "known_error": "In our tests on 74 crystals, 83 quadrupole couplings of various elements lay typically 10% from the measured ones, and within 25% four times in five, though small ones can be far off."}, "notes": ["The gradients are for atoms at rest. Vzz is the tensor's principal value of largest size. A coupling is the size of eQVzz/h, for the isotope's tabulated quadrupole moment Q (Stone, IAEA, INDC(NDS)-0833, 2021).", "Spin–orbit coupling is left out, which can move the gradients at and beside Pt. In our tests it moved some heavy elements' by next to nothing, and Bi's in Bi₂Se₃ by over half."], "structure": {"cell": {"a": 6.456, "b": 12.278, "c": 6.067}, "sites": [["Rb", "4c", 0, 0.402, 0.25], ["Na", "4c", 0, 0.7908, 0.25], ["Pt", "4a", 0, 0, 0], ["P", "8g", 0.1689, 0.123, 0.25]], "relaxed_in": "r²SCAN", "starting_structure": "a calculated one, made by putting other elements into a structure from the Materials Project or the Crystallography Open Database and relaxing it with the learned potential PET-OMat"}, "values": {"sites": {"Rb": {"Vzz_1e21_V_per_m2": -3.11, "asymmetry": 0.58, "isotope": "87Rb", "quadrupole_coupling_size_MHz": 10.0, "highest_NQR_line_MHz": 5.29}, "Na": {"Vzz_1e21_V_per_m2": -0.97, "asymmetry": 0.32, "Vzz_axis": "along b", "isotope": "23Na", "quadrupole_coupling_size_MHz": 2.44, "highest_NQR_line_MHz": 1.24}, "Pt": {"Vzz_1e21_V_per_m2": null}, "P": {"Vzz_1e21_V_per_m2": 4.21, "asymmetry": 0.7}}}, "ground_state": {"method": "r²SCAN", "program": "dft", "energy_above_hull_meV_per_atom": 33, "magnetic_order": "none"}, "notes_on_the_results": {"notes": ["In 10²¹ V/m², Vzz comes out as +21.2 (asymmetry 0.25) at Pt. That isn't given as a value, since it's what is left of large parts that cancel, on which our codes have disagreed.", "The remaining notes are on the crystal's structure and ground state.", "At its size, the gap in r²SCAN is typically 20 to 40% too narrow, by our tests, and can be under half the real one."]}, "run_times": {"this_property": ["r²SCAN single point with electric field gradients (10 atoms, 144 k-points): 16 s on 4 vCPUs (Intel Xeon)."]}}